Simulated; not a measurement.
{"material": "InAs₀.₆₂₅P₀.₃₇₅/CdS₀.₆₈₇₅Se₀.₃₁₂₅ on CdS₀.₆₈₇₅Se₀.₃₁₂₅(110)", "family": "junctions between semiconductors of different families", "design": {"substrate": "CdS0.6875Se0.3125", "face": "110", "first": "InAs0.625P0.375", "second": "CdS0.6875Se0.3125"}, "junction": "InAs₀.₆₂₅P₀.₃₇₅/CdS₀.₆₈₇₅Se₀.₃₁₂₅ on CdS₀.₆₈₇₅Se₀.₃₁₂₅(110)", "substrate": "CdS0.6875Se0.3125", "face": "110", "method": "VASP. Each layer is strained to the substrate's lattice and relaxed in r²SCAN+rVV10. Its band edges are HSE06's, plus the shift that spin–orbit coupling gives the valence edge in r²SCAN. A superlattice of the two, relaxed in r²SCAN, lines them up. An alloy's conduction edge is the centre of its lowest unfolded valley. Its valence edge comes from the centre of its cell's three top levels, split again by the standard three-band formula, with its parents' calculated splitting under this strain and the cell's own strength of spin–orbit coupling.", "check_against_measurements": {"summary": "Against 14 measured junctions between families, the barrier for holes missed by 0.38 eV on average and by up to 0.75. Ten have germanium or its tin alloy as one side, six of them from one laboratory, and all ten steps came out too large in size. Only two join a III–V to a II–VI, and both came out about 0.2 eV too small. The other two, with silicon and copper chloride, came out 0.6 eV too small, and silicon-rich layers were left out of these rules after that was seen. Ten were measured on (001), where the offset depends on the interface's make-up, and all were calculated on (110). Barriers for electrons missed by 0.34 on average, their changes were no better than predicting none, and the gaps weren't scored.", "properties": {"barrier for holes": {"bar": "missed, with values 0.38 eV off on average against a bar of 0.34, though its error in a change is 0.17 where predicting no change has 0.49", "least_change_taken_as_resolved": "0.65 eV"}}, "failed": {"barrier for electrons": "an error in a change of 0.34 eV, against a bar of 0.17 and 0.33 for predicting no change"}}, "limits": "The atoms are at rest and the interfaces abrupt. Each layer is taken as coherent and uniform, whether or not it could be grown so. This method's gaps are mostly too small, by up to about 0.3 eV in cubic III–V compounds, 0.5 in cubic II–VI ones and 0.9 in ZnO, so it can close a narrow gap that is really open. Real interfaces between families mix and dope each other, which is left out. Against the centre of the top levels in cells of 256 atoms, in r²SCAN without spin–orbit coupling, an alloy's valence edge was mostly within 0.04 eV, but up to 0.12 too low in alloys of very unlike anions, whose highest, partly localised level lay up to 0.18 above it. The small cell also mixes the valleys, so the conduction edge can lie 0.3 eV above the cell's lowest level, and is then uncertain by about 0.1.", "definition": "A barrier is the step in energy that a carrier meets in passing from the first layer into the second, as the mean of the superlattice's two interfaces. For electrons it is the second layer's conduction edge less the first's, and for holes the first layer's valence edge less the second's.", "barriers_eV": {"HSE06": {"electrons": 0.032, "holes": 1.055}, "HSE06 with spin–orbit coupling": {"electrons": 0.032, "holes": 1.061}}, "alignment_as_calculated": "of type I, with both carriers in the first layer, though its smaller barrier is near enough to zero for the method's error to change the type", "first_layer": {"material": "InAs0.625P0.375", "cell": "one special quasirandom structure of 32 atoms", "unstrained_a_by_Vegards_law_A": 6.011, "mean_strain_in_plane_percent": -1.15, "strain_along_growth_axis_percent": 0.84, "mean_tensile_stress_in_plane_GPa": -1.4, "mean_bond_lengths_A": {"In–As": 2.614, "In–P": 2.552}, "band_gap_eV": {"HSE06": 0.779, "HSE06 with spin–orbit coupling": 0.711}, "HSE06_valleys_above_conduction_edge_eV": {"Γ": [0.0], "L": [1.09, 1.09, 0.91, 0.91], "X": [1.36, 1.36, 1.26], "Δ": [1.43, 1.43, 1.33]}, "splitting_of_top_two_valence_bands_from_its_parents_under_this_strain_eV": 0.073, "small_cells_own_highest_level_above_the_valence_edge_eV": -0.005, "structure_before_relaxing": {"cell_A": [[8.403, 0.0, 0.0], [0.0, 11.884, 0.0], [0.0, 0.0, 8.56]], "symbols": ["In", "As", "In", "As", "In", "As", "In", "As", "In", "As", "In", "As", "In", "As", "In", "P", "In", "As", "In", "As", "In", "As", "In", "P", "In", "P", "In", "P", "In", "P", "In", "P"], "positions_A": [[0.0, 0.0, 1.07], [0.0, 1.486, 3.21], [2.101, 2.971, 3.21], [2.101, 4.456, 1.07], [0.0, 0.0, 5.35], [0.0, 1.486, 7.49], [2.101, 2.971, 7.49], [2.101, 4.456, 5.35], [0.0, 5.942, 1.07], [0.0, 7.428, 3.21], [2.101, 8.913, 3.21], [2.101, 10.398, 1.07], [0.0, 5.942, 5.35], [0.0, 7.428, 7.49], [2.101, 8.913, 7.49], [2.101, 10.398, 5.35], [4.202, 0.0, 1.07], [4.202, 1.486, 3.21], [6.302, 2.971, 3.21], [6.302, 4.456, 1.07], [4.202, 0.0, 5.35], [4.202, 1.486, 7.49], [6.302, 2.971, 7.49], [6.302, 4.456, 5.35], [4.202, 5.942, 1.07], [4.202, 7.428, 3.21], [6.302, 8.913, 3.21], [6.302, 10.398, 1.07], [4.202, 5.942, 5.35], [4.202, 7.428, 7.49], [6.302, 8.913, 7.49], [6.302, 10.398, 5.35]]}, "structure_after_relaxing": {"cell_A": [[8.403, 0.0, 0.0], [0.0, 11.884, 0.0], [0.0, 0.0, 8.572]], "symbols": ["In", "As", "In", "As", "In", "As", "In", "As", "In", "As", "In", "As", "In", "As", "In", "P", "In", "As", "In", "As", "In", "As", "In", "P", "In", "P", "In", "P", "In", "P", "In", "P"], "positions_A": [[-0.05, -0.039, 1.071], [-0.017, 1.449, 3.23], [2.106, 2.969, 3.216], [2.122, 4.472, 1.072], [-0.002, -0.086, 5.357], [-0.017, 1.449, 7.485], [2.106, 2.969, 7.499], [2.12, 4.475, 5.358], [-0.001, 5.976, 1.071], [-0.014, 7.446, 3.23], [2.146, 8.912, 3.263], [2.111, 10.362, 1.072], [-0.047, 5.93, 5.357], [-0.014, 7.446, 7.485], [2.146, 8.912, 7.452], [2.113, 10.366, 5.358], [4.248, -0.019, 1.071], [4.217, 1.45, 3.23], [6.296, 3.018, 3.265], [6.283, 4.466, 1.072], [4.204, -0.066, 5.357], [4.217, 1.45, 7.485], [6.296, 3.018, 7.451], [6.282, 4.474, 5.358], [4.206, 6.052, 1.071], [4.218, 7.44, 3.229], [6.26, 8.958, 3.217], [6.289, 10.359, 1.072], [4.248, 6.006, 5.357], [4.218, 7.44, 7.486], [6.26, 8.958, 7.499], [6.29, 10.362, 5.358]]}}, "second_layer": {"material": "CdS0.6875Se0.3125", "cell": "one special quasirandom structure of 32 atoms", "unstrained_a_by_Vegards_law_A": 5.942, "mean_strain_in_plane_percent": 0.0, "strain_along_growth_axis_percent": -0.04, "mean_tensile_stress_in_plane_GPa": 0.0, "mean_bond_lengths_A": {"Cd–S": 2.546, "Cd–Se": 2.634}, "band_gap_eV": {"HSE06": 1.866, "HSE06 with spin–orbit coupling": 1.804}, "HSE06_valleys_above_conduction_edge_eV": {"Γ": [0.0], "L": [1.92, 1.92, 1.92, 1.92], "X": [2.38, 2.38, 2.37], "Δ": [2.48, 2.48, 2.47]}, "splitting_of_top_two_valence_bands_from_its_parents_under_this_strain_eV": 0.0, "small_cells_own_highest_level_above_the_valence_edge_eV": 0.016, "structure_before_relaxing": {"cell_A": [[8.403, 0.0, 0.0], [0.0, 11.884, 0.0], [0.0, 0.0, 8.403]], "symbols": ["Cd", "S", "Cd", "S", "Cd", "Se", "Cd", "S", "Cd", "S", "Cd", "S", "Cd", "S", "Cd", "Se", "Cd", "S", "Cd", "S", "Cd", "S", "Cd", "S", "Cd", "S", "Cd", "Se", "Cd", "Se", "Cd", "Se"], "positions_A": [[0.0, 0.0, 1.05], [0.0, 1.486, 3.151], [2.101, 2.971, 3.151], [2.101, 4.456, 1.05], [0.0, 0.0, 5.252], [0.0, 1.486, 7.353], [2.101, 2.971, 7.353], [2.101, 4.456, 5.252], [0.0, 5.942, 1.05], [0.0, 7.428, 3.151], [2.101, 8.913, 3.151], [2.101, 10.398, 1.05], [0.0, 5.942, 5.252], [0.0, 7.428, 7.353], [2.101, 8.913, 7.353], [2.101, 10.398, 5.252], [4.202, 0.0, 1.05], [4.202, 1.486, 3.151], [6.302, 2.971, 3.151], [6.302, 4.456, 1.05], [4.202, 0.0, 5.252], [4.202, 1.486, 7.353], [6.302, 2.971, 7.353], [6.302, 4.456, 5.252], [4.202, 5.942, 1.05], [4.202, 7.428, 3.151], [6.302, 8.913, 3.151], [6.302, 10.398, 1.05], [4.202, 5.942, 5.252], [4.202, 7.428, 7.353], [6.302, 8.913, 7.353], [6.302, 10.398, 5.252]]}, "structure_after_relaxing": {"cell_A": [[8.403, 0.0, 0.0], [0.0, 11.884, 0.0], [0.0, 0.0, 8.4]], "symbols": ["Cd", "S", "Cd", "S", "Cd", "Se", "Cd", "S", "Cd", "S", "Cd", "S", "Cd", "S", "Cd", "Se", "Cd", "S", "Cd", "S", "Cd", "S", "Cd", "S", "Cd", "S", "Cd", "Se", "Cd", "Se", "Cd", "Se"], "positions_A": [[0.059, 0.015, 1.115], [0.007, 1.551, 3.134], [2.099, 2.991, 3.15], [2.095, 4.456, 1.071], [0.002, 0.072, 5.184], [0.007, 1.543, 7.365], [2.158, 3.06, 7.349], [2.095, 4.458, 5.228], [-0.0, 5.907, 1.052], [0.015, 7.367, 3.142], [2.102, 8.841, 3.092], [2.108, 10.398, 1.074], [0.005, 5.921, 5.247], [0.017, 7.362, 7.357], [2.04, 8.91, 7.411], [2.109, 10.391, 5.229], [4.142, 0.059, 1.052], [4.193, 1.541, 3.136], [6.304, 2.978, 3.145], [6.309, 4.454, 1.071], [4.198, 0.116, 5.249], [4.193, 1.539, 7.365], [6.243, 3.046, 7.354], [6.309, 4.456, 5.228], [4.203, 5.867, 1.113], [4.187, 7.378, 3.142], [6.301, 8.784, 3.146], [6.295, 10.406, 1.073], [4.197, 5.881, 5.186], [4.187, 7.374, 7.356], [6.366, 8.853, 7.353], [6.293, 10.398, 5.227]]}}, "superlattice_before_relaxing": {"cell_A": [[8.403, 0.0, 0.0], [0.0, 11.884, 0.0], [0.0, 0.0, 33.944]], "symbols": ["In", "As", "In", "As", "In", "As", "In", "As", "In", "As", "In", "As", "In", "As", "In", "P", "In", "As", "In", "As", "In", "As", "In", "P", "In", "P", "In", "P", "In", "P", "In", "P", "In", "As", "In", "As", "In", "As", "In", "As", "In", "As", "In", "As", "In", "As", "In", "P", "In", "As", "In", "As", "In", "As", "In", "P", "In", "P", "In", "P", "In", "P", "In", "P", "Cd", "S", "Cd", "S", "Cd", "Se", "Cd", "S", "Cd", "S", "Cd", "S", "Cd", "S", "Cd", "Se", "Cd", "S", "Cd", "S", "Cd", "S", "Cd", "S", "Cd", "S", "Cd", "Se", "Cd", "Se", "Cd", "Se", "Cd", "S", "Cd", "S", "Cd", "Se", "Cd", "S", "Cd", "S", "Cd", "S", "Cd", "S", "Cd", "Se", "Cd", "S", "Cd", "S", "Cd", "S", "Cd", "S", "Cd", "S", "Cd", "Se", "Cd", "Se", "Cd", "Se"], "positions_A": [[8.353, 11.845, 1.071], [8.386, 1.449, 3.23], [2.106, 2.969, 3.216], [2.122, 4.472, 1.072], [8.401, 11.798, 5.357], [8.386, 1.449, 7.485], [2.106, 2.969, 7.499], [2.12, 4.475, 5.358], [8.402, 5.976, 1.071], [8.389, 7.446, 3.23], [2.146, 8.912, 3.263], [2.111, 10.362, 1.072], [8.356, 5.93, 5.357], [8.389, 7.446, 7.485], [2.146, 8.912, 7.452], [2.113, 10.366, 5.358], [4.248, 11.865, 1.071], [4.217, 1.45, 3.23], [6.296, 3.018, 3.265], [6.283, 4.466, 1.072], [4.204, 11.818, 5.357], [4.217, 1.45, 7.485], [6.296, 3.018, 7.451], [6.282, 4.474, 5.358], [4.206, 6.052, 1.071], [4.218, 7.44, 3.229], [6.26, 8.958, 3.217], [6.289, 10.359, 1.072], [4.248, 6.006, 5.357], [4.218, 7.44, 7.486], [6.26, 8.958, 7.499], [6.29, 10.362, 5.358], [8.353, 11.845, 9.644], [8.386, 1.449, 11.802], [2.106, 2.969, 11.788], [2.122, 4.472, 9.644], [8.401, 11.798, 13.93], [8.386, 1.449, 16.057], [2.106, 2.969, 16.072], [2.12, 4.475, 13.93], [8.402, 5.976, 9.644], [8.389, 7.446, 11.802], [2.146, 8.912, 11.835], [2.111, 10.362, 9.644], [8.356, 5.93, 13.93], [8.389, 7.446, 16.058], [2.146, 8.912, 16.025], [2.113, 10.366, 13.93], [4.248, 11.865, 9.644], [4.217, 1.45, 11.802], [6.296, 3.018, 11.837], [6.283, 4.466, 9.644], [4.204, 11.818, 13.93], [4.217, 1.45, 16.057], [6.296, 3.018, 16.023], [6.282, 4.474, 13.93], [4.206, 6.052, 9.644], [4.218, 7.44, 11.801], [6.26, 8.958, 11.789], [6.289, 10.359, 9.644], [4.248, 6.006, 13.93], [4.218, 7.44, 16.058], [6.26, 8.958, 16.071], [6.29, 10.362, 13.93], [0.059, 0.015, 18.26], [0.007, 1.551, 20.278], [2.099, 2.991, 20.294], [2.095, 4.456, 18.216], [0.002, 0.072, 22.328], [0.007, 1.543, 24.509], [2.158, 3.06, 24.493], [2.095, 4.458, 22.372], [8.403, 5.907, 18.197], [0.015, 7.367, 20.287], [2.102, 8.841, 20.237], [2.108, 10.398, 18.218], [0.005, 5.921, 22.391], [0.017, 7.362, 24.502], [2.04, 8.91, 24.555], [2.109, 10.391, 22.374], [4.142, 0.059, 18.197], [4.193, 1.541, 20.28], [6.304, 2.978, 20.289], [6.309, 4.454, 18.216], [4.198, 0.116, 22.394], [4.193, 1.539, 24.509], [6.243, 3.046, 24.498], [6.309, 4.456, 22.372], [4.203, 5.867, 18.257], [4.187, 7.378, 20.286], [6.301, 8.784, 20.291], [6.295, 10.406, 18.217], [4.197, 5.881, 22.33], [4.187, 7.374, 24.501], [6.366, 8.853, 24.497], [6.293, 10.398, 22.371], [0.059, 0.015, 26.659], [0.007, 1.551, 28.678], [2.099, 2.991, 28.694], [2.095, 4.456, 26.616], [0.002, 0.072, 30.728], [0.007, 1.543, 32.909], [2.158, 3.06, 32.893], [2.095, 4.458, 30.772], [8.403, 5.907, 26.597], [0.015, 7.367, 28.686], [2.102, 8.841, 28.636], [2.108, 10.398, 26.618], [0.005, 5.921, 30.791], [0.017, 7.362, 32.902], [2.04, 8.91, 32.955], [2.109, 10.391, 30.773], [4.142, 0.059, 26.596], [4.193, 1.541, 28.68], [6.304, 2.978, 28.689], [6.309, 4.454, 26.616], [4.198, 0.116, 30.794], [4.193, 1.539, 32.909], [6.243, 3.046, 32.898], [6.309, 4.456, 30.772], [4.203, 5.867, 26.657], [4.187, 7.378, 28.686], [6.301, 8.784, 28.69], [6.295, 10.406, 26.617], [4.197, 5.881, 30.73], [4.187, 7.374, 32.901], [6.366, 8.853, 32.897], [6.293, 10.398, 30.771]]}, "superlattice_after_relaxing": {"cell_A": [[8.403, 0.0, 0.0], [0.0, 11.884, 0.0], [0.0, 0.0, 33.944]], "symbols": ["In", "As", "In", "As", "In", "As", "In", "As", "In", "As", "In", "As", "In", "As", "In", "P", "In", "As", "In", "As", "In", "As", "In", "P", "In", "P", "In", "P", "In", "P", "In", "P", "In", "As", "In", "As", "In", "As", "In", "As", "In", "As", "In", "As", "In", "As", "In", "P", "In", "As", "In", "As", "In", "As", "In", "P", "In", "P", "In", "P", "In", "P", "In", "P", "Cd", "S", "Cd", "S", "Cd", "Se", "Cd", "S", "Cd", "S", "Cd", "S", "Cd", "S", "Cd", "Se", "Cd", "S", "Cd", "S", "Cd", "S", "Cd", "S", "Cd", "S", "Cd", "Se", "Cd", "Se", "Cd", "Se", "Cd", "S", "Cd", "S", "Cd", "Se", "Cd", "S", "Cd", "S", "Cd", "S", "Cd", "S", "Cd", "Se", "Cd", "S", "Cd", "S", "Cd", "S", "Cd", "S", "Cd", "S", "Cd", "Se", "Cd", "Se", "Cd", "Se"], "positions_A": [[8.364, 11.893, 1.179], [8.386, 1.564, 3.275], [2.102, 3.079, 3.234], [2.118, 4.521, 1.066], [8.403, 11.904, 5.392], [8.387, 1.565, 7.508], [2.106, 3.081, 7.52], [2.121, 4.582, 5.378], [8.402, 6.005, 1.109], [8.39, 7.566, 3.208], [2.144, 9.044, 3.297], [2.105, 10.43, 1.081], [8.36, 6.041, 5.343], [8.391, 7.546, 7.486], [2.144, 9.018, 7.488], [2.114, 10.477, 5.4], [4.239, 11.916, 1.069], [4.217, 1.556, 3.201], [6.298, 3.128, 3.303], [6.287, 4.515, 1.093], [4.203, 11.934, 5.347], [4.217, 1.561, 7.485], [6.297, 3.128, 7.482], [6.283, 4.585, 5.392], [4.203, 6.037, 1.274], [4.218, 7.572, 3.299], [6.262, 9.089, 3.26], [6.296, 10.451, 1.112], [4.247, 6.114, 5.403], [4.217, 7.55, 7.517], [6.262, 9.059, 7.522], [6.29, 10.477, 5.399], [8.353, 11.955, 9.656], [8.383, 1.551, 11.813], [2.106, 3.061, 11.805], [2.122, 4.575, 9.667], [8.404, 11.926, 13.955], [8.4, 1.528, 16.1], [2.106, 3.029, 16.019], [2.119, 4.588, 13.929], [8.402, 6.079, 9.65], [8.387, 7.555, 11.807], [2.143, 9.025, 11.862], [2.11, 10.475, 9.672], [8.359, 6.048, 13.943], [8.403, 7.471, 16.122], [2.135, 8.949, 15.985], [2.112, 10.484, 13.961], [4.247, 11.977, 9.647], [4.221, 1.547, 11.819], [6.296, 3.122, 11.87], [6.283, 4.571, 9.677], [4.202, 11.948, 13.977], [4.203, 1.519, 16.139], [6.296, 3.045, 15.998], [6.283, 4.583, 13.963], [4.205, 6.153, 9.657], [4.22, 7.559, 11.791], [6.262, 9.076, 11.784], [6.289, 10.474, 9.648], [4.244, 6.115, 13.898], [4.203, 7.492, 16.032], [6.271, 8.936, 15.93], [6.292, 10.485, 13.917], [0.066, -0.031, 18.177], [0.01, 1.458, 20.247], [2.104, 2.903, 20.258], [2.118, 4.398, 18.171], [0.001, -0.03, 22.299], [0.005, 1.429, 24.489], [2.156, 2.954, 24.471], [2.096, 4.353, 22.349], [8.402, 5.866, 18.17], [0.016, 7.246, 20.316], [2.103, 8.706, 20.193], [2.112, 10.286, 18.17], [0.004, 5.807, 22.416], [0.016, 7.265, 24.505], [2.043, 8.813, 24.509], [2.107, 10.281, 22.317], [4.139, -0.012, 18.241], [4.193, 1.452, 20.327], [6.3, 2.882, 20.24], [6.286, 4.396, 18.161], [4.199, 0.002, 22.417], [4.194, 1.432, 24.516], [6.245, 2.942, 24.465], [6.307, 4.348, 22.336], [4.204, 5.927, 18.018], [4.185, 7.241, 20.212], [6.299, 8.643, 20.254], [6.295, 10.312, 18.195], [4.199, 5.78, 22.286], [4.19, 7.27, 24.466], [6.365, 8.761, 24.471], [6.295, 10.284, 22.324], [0.054, -0.094, 26.647], [0.008, 1.446, 28.671], [2.1, 2.895, 28.672], [2.097, 4.356, 26.592], [-0.004, -0.051, 30.712], [-0.008, 1.451, 32.898], [2.175, 2.987, 32.918], [2.096, 4.349, 30.761], [8.401, 5.803, 26.594], [0.016, 7.254, 28.689], [2.102, 8.726, 28.596], [2.106, 10.289, 26.583], [-0.002, 5.803, 30.792], [-0.02, 7.319, 32.871], [2.03, 8.86, 32.96], [2.104, 10.276, 30.727], [4.144, -0.054, 26.594], [4.191, 1.436, 28.671], [6.302, 2.871, 28.654], [6.306, 4.352, 26.584], [4.203, -0.024, 30.755], [4.214, 1.42, 32.872], [6.233, 3.012, 32.917], [6.305, 4.345, 30.739], [4.204, 5.776, 26.638], [4.185, 7.259, 28.697], [6.301, 8.667, 28.698], [6.294, 10.287, 26.615], [4.201, 5.775, 30.763], [4.218, 7.347, 32.912], [6.371, 8.916, 33.062], [6.298, 10.271, 30.788]]}, "run_times": ["r²SCAN+rVV10 relaxation of a strained layer in VASP, 2 runs (32 atoms): 1,211 to 1,608 s each on 16 vCPUs (AMD EPYC).", "r²SCAN and HSE06 levels of a strained layer in VASP, 2 runs (32 atoms): 1,857 to 1,863 s each on 16 vCPUs (AMD EPYC, Intel Xeon).", "r²SCAN levels of a strained layer, without and with spin–orbit coupling, in VASP, 2 runs (32 atoms): 747 to 901 s each on 16 vCPUs (AMD EPYC).", "r²SCAN relaxation of the superlattice in VASP (128 atoms): 3,290 s on 60 vCPUs (AMD EPYC)."]}